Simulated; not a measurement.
{"formula": "ScTi3Ga3", "space_group": "P6_3/m", "property": "Bader charges", "method": {"name": "r²SCAN, with Bader's analysis of the density", "program": "our DFT code", "known_error": "In our tests on over 100 crystals, our DFT code's and VASP's mean charges of an element differed by 0.01 e in the median, and by about 0.3 e at most, in perchlorates, where our DFT code's match a calculation with all the electrons."}, "notes": ["A Bader charge is not an oxidation state: in a salt it's usually smaller, and in an alloy it also counts how the atoms share the space.", "Our own script averages the atoms' charges, and gives any maximum of the density on a bond between two like atoms of a non-metal or metalloid to those atoms.", "Electrons between the atoms, as in an electride, count as an atom's unless the density has a maximum there."], "values": {"mean_charges_e": {"Sc": 1.42, "Ti": 0.67, "Ga": -1.14}, "mean_basin_volumes_Å3": {"Sc": 11.6, "Ti": 14.0, "Ga": 21.3}}, "structure": {"cell": {"a": 7.875, "c": 4.385}, "sites": [["Sc", "2c", "1/3", "2/3", 0.25], ["Ti", "6h", -0.0007, 0.2232, 0.25], ["Ga", "6h", 0.4537, 0.3806, 0.25]], "relaxed_in": "r²SCAN", "starting_structure": "a calculated one from the Alexandria database"}, "ground_state": {"method": "r²SCAN", "program": "our DFT code", "energy_above_hull_meV_per_atom": 112, "magnetic_order": "none"}, "run_times": {"this_property": ["Our DFT code, r²SCAN single point with Bader charges (14 atoms, 539 k-points): 12 s on 16 vCPUs (AMD EPYC)."]}}